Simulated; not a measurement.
{"series": "The ions of TaCl₂₋ₙBrₙ, in the gas", "what_changes": "the number of Cl ligands that Br replaces, n", "about": "These values are gathered from the members' own records, and the series may have further members that aren't given here. A pair of members is compared in the methods that have both. The methods disagree on it if two put it in opposite orders, each by more than any stated margin, and it's otherwise too close to tell if one is within that margin. Signs are counted likewise. A percentage is null where the mean size is within the margin. Agreement between methods doesn't show that they're right.", "quantities": [{"quantity": "the vertical ionisation energy, in eV", "methods_and_checks": ["Single points in PySCF, in a triple-zeta basis with diffuse functions (quadruple zeta for CCSD(T)), on ωB97X-D3(BJ) structures, with a shared spin–orbit shift and, unless the value is vertical, zero-point energy. A member may never have been made. The check that follows covers only the members that are marked as within it. On 24 measured vertical ionisation energies of transition metals' compounds (d⁰ and d¹⁰ halides and oxides, metallocenes and two carbonyls), ωB97M-V is off by a mean of 0.22 eV (2.3%), which passes the limit of 5% that was set beforehand, as do its trends."], "members": [{"member": "TaCl2", "note": "The methods disagree on the spin of TaCl2: the doublet is lower in ωB97M-V, by up to 0.03 eV. The relaxed TaCl2 is taken as the quartet in every method.", "ωB97M-V": 8.09, "PBE0-D3(BJ)": 8.14, "r²SCAN-D4": 8.08, "B2GP-PLYP-D3(BJ)": 8.01, "CCSD(T)": 8.09}, {"member": "TaClBr", "note": "The methods disagree on the spin of TaClBr: the doublet is lower in ωB97M-V, by up to 0.02 eV. The relaxed TaClBr is taken as the quartet in every method.", "ωB97M-V": 8.0, "PBE0-D3(BJ)": 8.02, "r²SCAN-D4": 7.96, "B2GP-PLYP-D3(BJ)": 7.89, "CCSD(T)": 7.99}, {"member": "TaBr2", "note": "The doublet of TaBr2 lies too close to its quartet to be sure of its spin.", "ωB97M-V": 7.91, "PBE0-D3(BJ)": 7.91, "r²SCAN-D4": 7.85, "B2GP-PLYP-D3(BJ)": 7.78, "CCSD(T)": 7.88}], "agreement": {"margin": 0.05, "all methods": {"on_each_member's_sign": {"agree": 3, "disagree": 0}, "on_each_pair's_order": {"agree": 3, "disagree": 0}}, "PBE0-D3(BJ) against ωB97M-V": {"on_each_member's_sign": {"agree": 3, "disagree": 0}, "on_each_pair's_order": {"agree": 3, "disagree": 0}, "mean_difference": 0.0233, "mean_absolute_difference_as_percent_of_the_mean_size": 0.3, "mean_absolute_difference_in_changes_between_members_as_percent_of_their_mean_size": 27.8}, "r²SCAN-D4 against ωB97M-V": {"on_each_member's_sign": {"agree": 3, "disagree": 0}, "on_each_pair's_order": {"agree": 3, "disagree": 0}, "mean_difference": -0.0367, "mean_absolute_difference_as_percent_of_the_mean_size": 0.5, "mean_absolute_difference_in_changes_between_members_as_percent_of_their_mean_size": 27.8}, "B2GP-PLYP-D3(BJ) against ωB97M-V": {"on_each_member's_sign": {"agree": 3, "disagree": 0}, "on_each_pair's_order": {"agree": 3, "disagree": 0}, "mean_difference": -0.107, "mean_absolute_difference_as_percent_of_the_mean_size": 1.3, "mean_absolute_difference_in_changes_between_members_as_percent_of_their_mean_size": 27.8}, "CCSD(T) against ωB97M-V": {"on_each_member's_sign": {"agree": 3, "disagree": 0}, "on_each_pair's_order": {"agree": 3, "disagree": 0}, "mean_difference": -0.0133, "mean_absolute_difference_as_percent_of_the_mean_size": 0.2, "mean_absolute_difference_in_changes_between_members_as_percent_of_their_mean_size": 16.7}}}, {"quantity": "the adiabatic ionisation energy, in eV", "methods_and_checks": ["Single points in PySCF, in a triple-zeta basis with diffuse functions (quadruple zeta for CCSD(T)), on ωB97X-D3(BJ) structures, with a shared spin–orbit shift and, unless the value is vertical, zero-point energy. A member may never have been made. Each ion has the lowest form that any start reached. Other isomers weren't searched for, and may lie lower. The check that follows covers only the members that are marked as within it. On 23 measured adiabatic ionisation energies of transition metals' compounds (small oxides, carbonyls, Cp compounds and three monofluorides), ωB97M-V is off by a mean of 0.22 eV (2.9%), which passes the limit of 5% that was set beforehand, as do its trends."], "members": [{"member": "TaCl2", "note": "The methods disagree on the spin of TaCl2: the doublet is lower in ωB97M-V, by up to 0.03 eV. The relaxed TaCl2 is taken as the quartet in every method.", "ωB97M-V": 7.72, "PBE0-D3(BJ)": 7.76, "r²SCAN-D4": 7.7, "B2GP-PLYP-D3(BJ)": 7.7, "CCSD(T)": 7.82}, {"member": "TaClBr", "note": "The methods disagree on the spin of TaClBr: the doublet is lower in ωB97M-V, by up to 0.02 eV. The relaxed TaClBr is taken as the quartet in every method.", "ωB97M-V": 7.65, "PBE0-D3(BJ)": 7.67, "r²SCAN-D4": 7.6, "B2GP-PLYP-D3(BJ)": 7.6, "CCSD(T)": 7.74}, {"member": "TaBr2", "note": "The doublet of TaBr2 lies too close to its quartet to be sure of its spin.", "ωB97M-V": 7.58, "PBE0-D3(BJ)": 7.58, "r²SCAN-D4": 7.52, "B2GP-PLYP-D3(BJ)": 7.5, "CCSD(T)": 7.66}], "agreement": {"margin": 0.05, "all methods": {"on_each_member's_sign": {"agree": 3, "disagree": 0}, "on_each_pair's_order": {"agree": 3, "disagree": 0}}, "PBE0-D3(BJ) against ωB97M-V": {"on_each_member's_sign": {"agree": 3, "disagree": 0}, "on_each_pair's_order": {"agree": 3, "disagree": 0}, "mean_difference": 0.02, "mean_absolute_difference_as_percent_of_the_mean_size": 0.3, "mean_absolute_difference_in_changes_between_members_as_percent_of_their_mean_size": 28.6}, "r²SCAN-D4 against ωB97M-V": {"on_each_member's_sign": {"agree": 3, "disagree": 0}, "on_each_pair's_order": {"agree": 3, "disagree": 0}, "mean_difference": -0.0433, "mean_absolute_difference_as_percent_of_the_mean_size": 0.6, "mean_absolute_difference_in_changes_between_members_as_percent_of_their_mean_size": 28.6}, "B2GP-PLYP-D3(BJ) against ωB97M-V": {"on_each_member's_sign": {"agree": 3, "disagree": 0}, "on_each_pair's_order": {"agree": 3, "disagree": 0}, "mean_difference": -0.05, "mean_absolute_difference_as_percent_of_the_mean_size": 0.7, "mean_absolute_difference_in_changes_between_members_as_percent_of_their_mean_size": 42.9}, "CCSD(T) against ωB97M-V": {"on_each_member's_sign": {"agree": 3, "disagree": 0}, "on_each_pair's_order": {"agree": 3, "disagree": 0}, "mean_difference": 0.09, "mean_absolute_difference_as_percent_of_the_mean_size": 1.2, "mean_absolute_difference_in_changes_between_members_as_percent_of_their_mean_size": 14.3}}}, {"quantity": "the adiabatic electron affinity, in eV", "methods_and_checks": ["Single points in PySCF, in a triple-zeta basis with diffuse functions (quadruple zeta for CCSD(T)), on ωB97X-D3(BJ) structures, with a shared spin–orbit shift and, unless the value is vertical, zero-point energy. A member may never have been made. Each ion has the lowest form that any start reached. Other isomers weren't searched for, and may lie lower. The check that follows covers only the members that are marked as within it. On 36 measured adiabatic electron affinities of transition metals' compounds (mostly oxides and carbonyls, with only two halides), ωB97M-V is off by a mean of 0.20 eV (9.8%), which passes the limit of 12% that was set beforehand, as do its trends."], "members": [{"member": "TaCl2", "note": "The methods disagree on the spin of TaCl2: the doublet is lower in ωB97M-V, by up to 0.03 eV. The relaxed TaCl2 is taken as the quartet in every method. The methods disagree on the spin of TaCl2⁻: the singlet is lower in r²SCAN-D4, by up to 0.10 eV. The relaxed TaCl2⁻ is taken as the triplet in every method.", "ωB97M-V": 1.7, "PBE0-D3(BJ)": 1.34, "r²SCAN-D4": 1.2, "B2GP-PLYP-D3(BJ)": 1.56, "CCSD(T)": 1.62}, {"member": "TaClBr", "note": "The methods disagree on the spin of TaClBr: the doublet is lower in ωB97M-V, by up to 0.02 eV. The relaxed TaClBr is taken as the quartet in every method. The methods disagree on the spin of TaClBr⁻: the singlet is lower in r²SCAN-D4, by up to 0.09 eV. The relaxed TaClBr⁻ is taken as the triplet in every method.", "ωB97M-V": 1.73, "PBE0-D3(BJ)": 1.37, "r²SCAN-D4": 1.23, "B2GP-PLYP-D3(BJ)": 1.59, "CCSD(T)": 1.63}, {"member": "TaBr2", "note": "The methods disagree on the spin of TaBr2⁻: the singlet is lower in r²SCAN-D4, by up to 0.07 eV. The relaxed TaBr2⁻ is taken as the triplet in every method. The doublet of TaBr2 lies too close to its quartet to be sure of its spin.", "ωB97M-V": 1.89, "PBE0-D3(BJ)": 1.52, "r²SCAN-D4": 1.39, "B2GP-PLYP-D3(BJ)": 1.73, "CCSD(T)": 1.78}], "agreement": {"margin": 0.05, "all methods": {"on_each_member's_sign": {"agree": 3, "disagree": 0}, "on_each_pair's_order": {"agree": 2, "disagree": 0, "too_close_to_tell": 1}}, "PBE0-D3(BJ) against ωB97M-V": {"on_each_member's_sign": {"agree": 3, "disagree": 0}, "on_each_pair's_order": {"agree": 2, "disagree": 0, "too_close_to_tell": 1}, "mean_difference": -0.363, "mean_absolute_difference_as_percent_of_the_mean_size": 20.5, "mean_absolute_difference_in_changes_between_members_as_percent_of_their_mean_size": 5.3}, "r²SCAN-D4 against ωB97M-V": {"on_each_member's_sign": {"agree": 3, "disagree": 0}, "on_each_pair's_order": {"agree": 2, "disagree": 0, "too_close_to_tell": 1}, "mean_difference": -0.5, "mean_absolute_difference_as_percent_of_the_mean_size": 28.2, "mean_absolute_difference_in_changes_between_members_as_percent_of_their_mean_size": 0.0}, "B2GP-PLYP-D3(BJ) against ωB97M-V": {"on_each_member's_sign": {"agree": 3, "disagree": 0}, "on_each_pair's_order": {"agree": 2, "disagree": 0, "too_close_to_tell": 1}, "mean_difference": -0.147, "mean_absolute_difference_as_percent_of_the_mean_size": 8.3, "mean_absolute_difference_in_changes_between_members_as_percent_of_their_mean_size": 10.5}, "CCSD(T) against ωB97M-V": {"on_each_member's_sign": {"agree": 3, "disagree": 0}, "on_each_pair's_order": {"agree": 2, "disagree": 0, "too_close_to_tell": 1}, "mean_difference": -0.0967, "mean_absolute_difference_as_percent_of_the_mean_size": 5.5, "mean_absolute_difference_in_changes_between_members_as_percent_of_their_mean_size": 15.8}}}, {"quantity": "the peak of the total cross section for ionisation by electrons, in Å²", "methods_and_checks": ["The binary-encounter-Bethe (BEB) model, on PySCF's Hartree–Fock orbitals with its threshold moved to DFT's ionisation energy, or on G₀W₀'s levels from ωB97X-D3(BJ). Both have core potentials beyond Ne. On 1 measured peak cross section of a transition metal's compound, BEB on Hartree–Fock's levels is off by 0.30 Å² (2.0%), but that is too few to judge."], "members": [{"member": "TaCl2", "note": "The methods disagree on the spin of TaCl2: the doublet is lower in ωB97M-V, by up to 0.03 eV. The relaxed TaCl2 is taken as the quartet in every method.", "BEB on Hartree–Fock's levels": 11.5, "BEB on G₀W₀'s levels": 12.5}, {"member": "TaClBr", "note": "The methods disagree on the spin of TaClBr: the doublet is lower in ωB97M-V, by up to 0.02 eV. The relaxed TaClBr is taken as the quartet in every method.", "BEB on Hartree–Fock's levels": 12.4, "BEB on G₀W₀'s levels": 13.4}, {"member": "TaBr2", "note": "The doublet of TaBr2 lies too close to its quartet to be sure of its spin.", "BEB on Hartree–Fock's levels": 13.3, "BEB on G₀W₀'s levels": 14.4}], "agreement": {"BEB on G₀W₀'s levels against BEB on Hartree–Fock's levels": {"on_each_member's_sign": {"agree": 3, "disagree": 0}, "on_each_pair's_order": {"agree": 3, "disagree": 0}, "mean_difference": 1.03, "mean_absolute_difference_as_percent_of_the_mean_size": 8.3, "mean_absolute_difference_in_changes_between_members_as_percent_of_their_mean_size": 5.6}}}, {"quantity": "the mean static electronic polarisability, in Å³", "methods_and_checks": ["ωB97M-V without its VV10 term, in PySCF, with all electrons in x2c-TZVPPall and diffuse functions. The polarisability is the electronic part alone, from the dipole in small static fields. The check that follows covers only the members that are marked as within it. On 16 measured polarisabilities (of hydrides, halides, three metallocenes and OsO4), ωB97M-V is off by a mean of 0.31 Å³ (3.6%), which passes the limit of 6% that was set beforehand, as do its trends."], "members": [{"member": "TaCl2", "note": "The methods disagree on the spin of TaCl2: the doublet is lower in ωB97M-V, by up to 0.03 eV. The relaxed TaCl2 is taken as the quartet in every method.", "ωB97M-V": 11.2}, {"member": "TaClBr", "note": "The methods disagree on the spin of TaClBr: the doublet is lower in ωB97M-V, by up to 0.02 eV. The relaxed TaClBr is taken as the quartet in every method.", "ωB97M-V": 12.2}, {"member": "TaBr2", "note": "The doublet of TaBr2 lies too close to its quartet to be sure of its spin.", "ωB97M-V": 13.4}]}]}